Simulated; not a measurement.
{"formula": "C15H16BrNO4", "space_group": "P2_1", "property": "Bader charges", "method": {"name": "r²SCAN+rVV10, with Bader's analysis of the density", "program": "our DFT code", "known_error": "In our tests on over 100 crystals, our DFT code's and VASP's mean charges of an element differed by 0.01 e in the median, and by about 0.3 e at most, in perchlorates, where our DFT code's match a calculation with all the electrons."}, "notes": ["Sites are numbered by element in the order of the structure's list, and are given only where an element's atoms differ by 0.05 e or more.", "A Bader charge is not an oxidation state: in a salt it's usually smaller, and in an alloy it also counts how the atoms share the space.", "Our own script averages the atoms' charges, and gives any maximum of the density on a bond between two like atoms of a non-metal or metalloid to those atoms.", "The remaining notes are on the crystal's structure and ground state.", "In a crystal of molecules, the gap in r²SCAN+rVV10 was typically 35 to 45% narrower than by G₀W₀ in our tests."], "structure": {"cell": {"a": 5.278, "b": 10.497, "c": 12.981, "beta": 99.67}, "sites": [["C", "2a", 0.0099, 0.0002, 0.4034], ["C", "2a", 0.0002, 0.4189, 0.501], ["C", "2a", 0.0774, -0.0001, 0.5977], ["C", "2a", 0.086, 0.5132, 0.8425], ["C", "2a", 0.0873, 0.3591, 0.2657], ["C", "2a", 0.1449, 0.9218, 0.6996], ["C", "2a", 0.1252, 0.5797, 0.9364], ["C", "2a", 0.1159, 0.6067, 0.4018], ["C", "2a", 0.2514, 0.5322, 0.7714], ["C", "2a", 0.2673, 0.3569, 0.5236], ["C", "2a", 0.2949, 0.9993, 0.7892], ["C", "2a", 0.3288, 0.6651, 0.9561], ["C", "2a", 0.3688, 0.3877, 0.6361], ["C", "2a", 0.4597, 0.6146, 0.7928], ["C", "2a", 0.4989, 0.6816, 0.8863], ["H", "2a", -0.0035, 0.5665, 0.9923], ["H", "2a", 0.0738, 0.9478, 0.1758], ["H", "2a", 0.0233, 0.303, 0.1952], ["H", "2a", 0.1471, 0.845, 0.4994], ["H", "2a", 0.17, 0.0653, 0.8218], ["H", "2a", 0.1882, 0.2945, 0.3242], ["H", "2a", 0.2179, 0.7433, 0.3226], ["H", "2a", 0.2557, 0.0487, 0.5868], ["H", "2a", 0.2214, 0.4313, 0.2465], ["H", "2a", 0.272, 0.8458, 0.6801], ["H", "2a", 0.2701, 0.2545, 0.51], ["H", "2a", 0.3832, 0.9357, 0.8517], ["H", "2a", 0.3421, 0.2476, 0.096], ["H", "2a", 0.4008, 0.3998, 0.4777], ["H", "2a", 0.4468, 0.056, 0.7639], ["H", "2a", 0.4119, 0.1264, 0.2635], ["O", "2a", 0.076, 0.6792, 0.317], ["O", "2a", 0.1708, 0.0782, 0.3919], ["O", "2a", 0.2883, 0.6277, 0.475], ["O", "2a", 0.4324, 0.8507, 0.3099], ["N", "2a", 0.2017, 0.4699, 0.6727], ["Br", "2a", 0.3726, 0.7654, 0.0792]], "relaxed_in": "r²SCAN+rVV10", "starting_structure": "a measured one from the Crystallography Open Database"}, "values": {"mean_charges_e": {"C": 0.33, "H": 0.09, "O": -1.24, "N": -1.33, "Br": -0.06}, "charges_of_unlike_sites_e": {"C1": 1.49, "C2": 0.01, "C3": 0.02, "C4": 0.01, "C5": -0.03, "C6": 0.07, "C7": 0.01, "C8": 1.64, "C9": 0.35, "C10": -0.02, "C11": -0.02, "C12": -0.12, "C13": 1.49, "C14": -0.01, "C15": 0.01, "H1": 0.08, "H2": 0.1, "H3": 0.01, "H4": 0.08, "H5": 0.03, "H6": 0.03, "H7": 0.66, "H8": 0.06, "H9": 0.0, "H10": 0.0, "H11": 0.11, "H12": 0.0, "H13": 0.08, "H14": 0.07, "H15": 0.0, "H16": 0.12}, "mean_basin_volumes_Å3": {"C": 8.6, "H": 6.2, "O": 16.9, "N": 11.3, "Br": 37.9}}, "ground_state": {"method": "r²SCAN+rVV10", "program": "our DFT code", "energy_above_hull_meV_per_atom": 192, "magnetic_order": "none"}, "notes_on_the_results": {"notes": ["The basins leave out 3% of the cell, where the density is under 0.001 electrons per bohr³."]}, "run_times": {"this_property": ["Our DFT code, r²SCAN+rVV10 single point with Bader charges (74 atoms, 56 k-points): 39 s on 16 vCPUs (AMD EPYC)."]}}